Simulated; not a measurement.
{"formula": "RaSm2Mn2O7", "space_group": "I4/mmm", "property": "relaxed structure and formation energy", "method": {"name": "r²SCAN+U (U = 1.7 eV on Mn)", "program": "our DFT code", "known_error": "On oxides and halides with a U in our tests, it missed measured formation enthalpies by 0.03 eV per atom and volumes by 1% on average."}, "notes": ["DFT took every step of the relaxation. No distortion of lower symmetry was looked for, except any that an order of spins or orbitals brings, so the crystal may be unstable against one.", "The values with spin–orbit coupling rest on a further run, with no atom moved and the spins started along c. All the others leave it out. The coupling's change in the states at the Fermi level is from a coarse mesh of k-points, which in our tests left it up to 0.06 per eV per atom off.", "The hull is built from a list of measured and predicted phases of these elements, in the same method. Most of those were relaxed by a learned potential and then loosely by DFT, which in a few left the potential's cell as it was.", "The energies of the metals with a U, and of O₂, F₂ and Cl₂, each have a shift that is fitted to measured formation enthalpies.", "The states at the Fermi level are averaged over about 0.1 eV.", "A label such as O1 counts that element's sites, in the structure's order.", "Our list of phases has no other structure of this formula, so none was compared.", "Nearly all the compounds of Ra from which the hull is built are copies of like elements' compounds, so a missing competing phase is likelier than usual.", "Sm is calculated as trivalent, with its 4f electrons held in the core, so their moment and levels are left out. Its PAW file is pslibrary's, regenerated with an added f projector that was set by agreement with VASP.", "Radium has no stable isotope, so this crystal is radioactive.", "Its values with spin–orbit coupling are our DFT code's without it, plus the changes that VASP finds in r²SCAN+U, since our DFT code can't add it with our PAW files that hold 4f electrons in the core.", "r²SCAN+U can choose the wrong magnetic order, or give one to a crystal that really has none."], "caution": "Some of these results are doubtful; see the notes after them.", "values": {"formation_energy_eV_per_atom": -2.951, "energy_above_hull_meV_per_atom": 28, "band_gap_eV": 0.0, "states_at_fermi_level_per_eV_per_atom": 0.08, "unenhanced_sommerfeld_coefficient_mJ_per_K2_per_mol_of_atoms": 0.18, "density_g_per_cm3": 7.9, "volume_Å3_per_atom": 13.11, "magnetic_order_without_4f_moments": "ferromagnetic", "kind_of_order_is_decided_in_this_method": false, "net_moment_without_4f_moments_μB_per_formula_unit": 8.0, "formation_energy_with_spin_orbit_eV_per_atom": -2.942, "band_gap_with_spin_orbit_eV": 0.0, "states_at_fermi_level_with_spin_orbit_per_eV_per_atom": 0.08, "dimensions_of_bonding": 3, "is_polar": false, "nearest_neighbours_Å": {"Mn–O": 1.97, "Sm–O": 2.23, "Ra–O": 2.78}, "neighbours": {"Ra": "12 O (4 at 2.78 and 8 at 3.00 Å) [RaO₁₂ cuboctahedron]", "Sm": "9 O (1 at 2.23, 4 at 2.44 and 4 at 2.82 Å)", "Mn": "6 O (4 at 1.97, 1 at 2.09 and 1 at 2.14 Å) [MnO₆ octahedron, angles 85 to 95°]", "O1": "2 Mn at 2.09 Å (180° apart) and 4 Ra at 2.78 Å", "O2": "1 Mn at 2.14 Å and 5 Sm (1 at 2.23 and 4 at 2.82 Å)", "O3": "2 Mn at 1.97 Å (170° apart), 2 Sm at 2.44 Å and 2 Ra at 3.00 Å"}, "shortest_distances_of_other_pairs_Å": {"Sm–Mn": 3.22, "Ra–Mn": 3.48, "Ra–Sm": 3.73, "Sm–Sm": 3.9, "Ra–Ra": 3.93, "Mn–Mn": 3.93}, "lowest_mixture_of_other_formulas": [{"formula": "RaSmMn2O5", "space_group": "P4/mmm", "share_of_atoms": 0.375, "formation_energy_eV_per_atom": -2.774, "structure_is_by_analogy": true}, {"formula": "Sm2O3", "space_group": "Ia-3", "share_of_atoms": 0.208, "formation_energy_eV_per_atom": -3.812, "structure_is_from": "the Materials Project"}, {"formula": "RaMnO3", "space_group": "P6_3/mmc", "share_of_atoms": 0.208, "formation_energy_eV_per_atom": -2.487, "structure_is_by_analogy": true}, {"formula": "SmMnO3", "space_group": "Pnma", "share_of_atoms": 0.208, "formation_energy_eV_per_atom": -3.009, "structure_is_from": "the Materials Project"}], "energy_above_that_mixture_meV_per_atom": 28}, "structure": {"cell": {"a": 3.928, "c": 20.384}, "sites": [["Ra", "2a", 0, 0, 0], ["Sm", "4e", 0, 0, 0.1828], ["Mn", "4e", 0, 0, 0.3973], ["O", "2b", 0, 0, 0.5], ["O", "4e", 0, 0, 0.2924], ["O", "8g", 0, 0.5, 0.1115]], "relaxed_in": "r²SCAN+U (U = 1.7 eV on Mn)", "before_relaxation": {"source": "a guess, made by putting other elements into another crystal's structure, with its cell estimated from like compounds, by learned potentials and a fit to DFT's volumes", "space_group": "I4/mmm", "cell": {"a": 3.885, "c": 20.532}, "sites": [["Ra", "2a", 0, 0, 0], ["Sm", "4e", 0, 0, 0.1828], ["Mn", "4e", 0, 0, 0.3986], ["O", "2b", 0, 0, 0.5], ["O", "4e", 0, 0, 0.2925], ["O", "8g", 0, 0.5, 0.1104]]}}, "notes_on_the_results": {"notes": ["Through its 12 O, Ra shares faces with 4 Ra, 2 Sm and 8 Mn, and corners with 4 Ra and 8 Sm. Through its 9 O, Sm shares faces with 1 Ra, 4 Sm and 4 Mn, edges with 4 Sm, and corners with 4 Ra, 4 Sm and 1 Mn. Through its 6 O, Mn shares faces with 4 Ra and 4 Sm, and corners with 1 Sm and 5 Mn (Mn–O–Mn 170 to 180°).", "The formation energy is relative to bcc Ra, rhombohedral Sm (with weak antiferromagnetic 5d moments in r²SCAN+U; another order or stacking of that metal may lie slightly lower), Mn's fitted energy and O₂'s fitted energy.", "The relaxed crystal is itself among the listed phases, one built by analogy with a form of BaNd₂Mn₂O₇.", "Formation energies here have false steps from one lanthanide to the next. In our tests against measurement, and relative to La₂O₃, the sesquioxides in plain r²SCAN are bound too weakly by 0.4 eV for each Pr, 0.25 for Nd and 0.1 for Sm, and too strongly for Tb to Tm. The steps are smaller in alloys. The energy above the hull mostly cancels these steps. These calculations overstate the lanthanides' contraction.", "The magnetic order is undecided, since the lowest states are too close to rank with confidence.", "The Mn ions lie on a symmetry axis and, by a rough count from the net moment, may have their d level partly filled, and no run started from a Jahn–Teller distortion that alternates from ion to ion. So r²SCAN+U could have missed a gap that needs such a distortion, or an order of the orbitals or charges.", "Occupations of the d shells' natural orbitals, out of 1 for each spin, with U = 1.7 eV on Mn: Mn, majority 1.00, 0.99 × 2, 0.83, 0.70 and minority 0.19, 0.17, 0.07 × 3.", "The electrons with a U may settle in several states, and this is the lowest that a search found in this cell.", "VASP's runs for spin–orbit coupling didn't start from its filling of the orbitals, and with a U they may have ended in others.", "The crystal comes out as a metal with its U, which suits insulators: a U favours moments, and an order of charges or orbitals that would open a gap can be missed.", "In r²SCAN+U, opposed spins were also started from a structure in which octahedra of Mn had been given a Jahn–Teller distortion. Of those four starts, the lowest that still had large spins opposed to each other relaxes to a state that is antiferromagnetic, and lies 1.1 meV per Mn above the ground state.", "r²SCAN+U can leave a compound of trivalent Mn without a gap, and in another magnetic order, where the real one is an insulating antiferromagnet."]}, "run_times": {"relaxation_and_ground_state": ["Our DFT code, r²SCAN+U single point, 7 runs (12 atoms, spin-polarised): from 10 s (72 k-points) to 40 s (243 k-points, light settings) on 4 vCPUs (AMD EPYC), summing to 2.2 min.", "Our DFT code, r²SCAN+U single point, 19 runs (spin-polarised): from 11 s (24 atoms, 100 k-points, light settings) to 92 s (48 atoms, 144 k-points, light settings) on 16 vCPUs, summing to 8.5 min.", "Our DFT code, r²SCAN+U search for the lowest filling of the orbitals, 2 runs (12 atoms, 25 k-points, spin-polarised, light settings): 11 to 18 s each on 4 vCPUs (AMD EPYC).", "Our DFT code, r²SCAN+U relaxation, 5 runs (spin-polarised): from 57 s (12 atoms, 784 k-points, 5 steps) to 3.9 min (24 atoms, 128 k-points, 9 steps) on 16 vCPUs, summing to 11 min.", "Our DFT code, r²SCAN+U single point with band energies, 2 runs (12 atoms, 784 k-points, spin-polarised): 20 s (bands at 7 k-points) and 30 s (bands at 157 k-points) on 16 vCPUs (AMD EPYC)."]}}